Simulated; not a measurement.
{"formula": "Y2Ir6B", "space_group": "Fm-3m", "property": "optical response and colour of a metal", "method": {"name": "r²SCAN", "program": "dft", "known_error": "In our tests on 21 metals, its reflectance near 633 nm missed the measured one by 4 percentage points in the median, but by 19 to 28 in copper, TiN and AuAl₂, and in an earlier test by 38 in VN."}, "notes": ["The spectrum is that of independent particles, without local fields or spin–orbit coupling. The free electrons' damping isn't calculated, but taken as 0.1 eV. The transitions between bands are smeared by 0.1 eV, and their lifetimes, which would smooth peaks and dips, are left out.", "A reflectance is a flat surface's at normal incidence, and the colour is that of its mirror reflection in daylight. They and ε are means over polarisations. The film is free-standing and has that mean ε, and the sunlight is AM1.5G. The sphere is far smaller than the wavelength, and a value for a range is a mean over photon energy. The dip is the lowest clear local minimum from 390 to 750 nm, and its place is only rough.", "The lowest plasmon is taken as the first energy at which ε₁ rises through zero with an ε₂ under 2, or under 5 if that zero is sharp. The strongest peak of energy loss can lie far higher. Over 8 eV ε₁ often grazes zero, so the plasmon can be many eV wide, and another zero could have counted. Its energy hasn't been tested against measurement."], "structure": {"cell": {"a": 8.203}, "sites": [["Y", "8c", 0.25, 0.25, 0.25], ["Ir", "24e", 0.2586, 0, 0], ["B", "4a", 0, 0, 0]], "relaxed_in": "r²SCAN", "starting_structure": "a calculated one from the Open Quantum Materials Database"}, "values": {"unscreened_plasma_energy_of_free_electrons_eV": 5.6, "lowest_plasmon_eV": 13.77, "interband_onset_eV": null, "reflectance_percent": {"450 nm": 55, "550 nm": 45, "633 nm": 47, "650 nm": 48}, "permittivity_at_633_nm": {"ε1": 2.9, "ε2": 16}, "dip_in_reflectance": {"wavelength_nm": 540, "reflectance_percent": 45}, "interband_ε2": {"0.5 eV": 35, "0.75 eV": 41, "1 eV": 38, "1.25 eV": 31, "1.5 eV": 18, "2 eV": 15, "3 eV": 23, "5 eV": 13}, "colour_CIELAB": {"L*": 74, "a*": 5, "b*": -8, "C*": 10}, "sunlight_absorbed_by_an_opaque_piece_percent": 41, "daylight_through_a_10_nm_film_percent": 27, "absorption_of_a_small_sphere_in_water_um2_per_um3": {"400 to 700 nm": 11, "700 to 1350 nm": 5.9}, "mean_interband_ε2_from_800_to_2500_nm": 34}, "ground_state": {"method": "r²SCAN", "program": "dft", "energy_above_hull_meV_per_atom": 0, "magnetic_order": "none"}, "notes_on_the_results": {"notes": ["The mean ε₁ first rises through zero at 1.73 eV, but with an ε₂ of 17 that is too damped to count as a plasmon. The lowest zero that is sharp, or has little loss, is the plasmon at 13.77 eV.", "Up to 8 eV, the mean ε₂ of the transitions between bands has local peaks of 45 at 0.7 eV, 31 at 2.8 eV and 9.5 at 6.2 eV. It is already over 1 at 0.3 eV, the lowest energy that is looked at, so no onset is given. A clear window, in which it stays under 1 just above the plasmon, is looked for only where the plasmon lies under 5 eV.", "Between 0.5 and 5 eV, a small sphere of it in water absorbs with its most prominent peak at 1.96 eV, where its cross-section for each volume is 11 μm² per μm³ and ε is 2.9 + 16i. By 5 eV that cross-section has risen further, to 42. The sphere's plasmon needs ε₁ near −3.5 and a small ε₂."]}, "run_times": {"this_property": ["r²SCAN single point with independent-particle optics (9 atoms, 432 k-points, 83 empty bands): 2.0 min on 4 vCPUs (AMD EPYC)."]}}